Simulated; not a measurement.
{"formula": "MgCdGe2P4", "space_group": "I-4", "property": "Pockels effect", "method": {"name": "r²SCAN perturbation theory for χ⁽²⁾, the Raman tensors, the Born charges and the vibrations at Γ, in a clamped cell at 0 K and at low optical frequency", "program": "The DFT code, with our own scripts for combining those by Veithen, Gonze and Ghosez's formula", "known_error": "In our tests on ten bulk crystals with gaps over 1.5 eV in r²SCAN, a main entry was typically 16% from the measured one and 0.6 to 1.3 times it, but three or four times off against films of AlN and GaN, and other entries were rougher."}, "notes": ["r is in Voigt's notation, with x, y and z along a, b and c. Symmetry gives the entries that aren't listed, and all change sign in the inverted crystal.", "Each largest value is over all polarisations of the light and directions of the field. The field's sense, which isn't given, is the one that makes r positive, and its parts' signs follow that.", "A field E changes the refractive index n by −n³rE/2.", "The remaining notes are on the crystal's structure and ground state.", "The gap in r²SCAN is typically 20 to 30% too narrow, by our tests."], "structure": {"cell": {"a": 5.76, "c": 10.725}, "sites": [["Mg", "2a", 0, 0, 0], ["Cd", "2c", 0, 0.5, 0.25], ["Ge", "2b", 0, 0, 0.5], ["Ge", "2d", 0, 0.5, 0.75], ["P", "8g", 0.218, 0.2529, 0.6233]], "relaxed_in": "r²SCAN", "starting_structure": "a calculated one from the Open Quantum Materials Database"}, "values": {"largest_r_pm_per_V": 3.99, "largest_n3r_pm_per_V": 117, "largest_n3r_over_the_permittivity_along_the_field_pm_per_V": 9.91, "of_the_largest_r": {"light_polarised": "at θ = 55° from z and φ = 44° from x", "field": "at θ = 55° from z and φ = 44° from x", "electrons_part_pm_per_V": 4.38, "ions_part_pm_per_V": -0.4, "clamped_permittivity_along_the_field": 11.8, "vibrations_that_give_most": [{"frequency_cm-1": 366, "part_pm_per_V": -0.13, "kinetic_energy": "69% on P, 20% on Ge and 11% on Mg"}, {"frequency_cm-1": 375, "part_pm_per_V": -0.11, "kinetic_energy": "67% on P, 17% on Mg and 16% on Ge"}, {"frequency_cm-1": 315, "part_pm_per_V": -0.09, "kinetic_energy": "60% on P, 23% on Mg and 15% on Ge"}]}, "r_pm_per_V": {"r63": -3.45, "r41": -3.44, "r13": -0.16, "r51": -0.15}, "electrons_parts_pm_per_V": {"r63": -3.87, "r41": -3.76, "r13": -0.17, "r51": -0.17}, "ions_parts_pm_per_V": {"r63": 0.41, "r41": 0.31, "r13": 0.01, "r51": 0.01}, "refractive_indices_for_light_polarised": {"across c": 3.066, "along c": 3.111}}, "ground_state": {"method": "r²SCAN", "program": "dft", "energy_above_hull_meV_per_atom": 0, "magnetic_order": "none"}, "notes_on_the_results": {"notes": ["The electrons' response keeps r²SCAN's own gap, which is about 1.8 eV on its k-mesh, though a mesh can miss the band edges. The cell is clamped, as above its acoustic resonances, so the part that a piezoelectric strain adds is left out.", "The product n³r is largest for about the same light and field as r.", "The ratio of n³r to the clamped permittivity along the field is largest for about the same light and field as r."]}, "run_times": {"this_property": ["r²SCAN DFPT Raman tensors and χ⁽²⁾ with their ground state (8 atoms, 4×4×4 k-mesh, 9×9×9 k-mesh for the density and further k-points of its own for the field's response): 3.3 min on 16 vCPUs (AMD EPYC).", "r²SCAN DFPT Γ-point phonons, permittivity and Born charges with their ground state (8 atoms, 5×5×5 k-mesh, 5×5×5 k-mesh for the density and further k-points of its own for the field's response): 35 s on 16 vCPUs (AMD EPYC).", "Together these used 62 vCPU-minutes."]}}